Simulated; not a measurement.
{"step": "Al(N(CH3)2)2(acac)* → Al(N(CH3)2)(acac)* + N(CH3)2*", "abbreviations": {"acac": "acetylacetonate, C5H7O2"}, "face": "RuAl(100)", "about": "Part of a network of reactions for the thermal atomic layer deposition of RuAl on itself. The slab was cut from the crystal at rev-vdW-DF2's lattice (a = 2.993 Å), and is 8.8 Å thick, with its lowest 57% of atoms held and Al outermost. In rev-vdW-DF2 it had the lowest surface energy of 8 endings of 5 low-index faces that aren't polar, each in its smallest cell, at chemical potentials midway between those of the film's equilibria with its two neighbouring solids. In rev-vdW-DF2's tests of this slab with Cl, CO and an adatom, a finer k-mesh than the energies' moved an energy of adsorption by up to 0.02 eV (0.9%), a wider cell (where the site was the same) by 0.02 eV (0.9%), and more held layers by 0.02 eV (1.2%), where the percentages are of those energies' mean size.", "method": "Plane-wave PAW DFT in our DFT code. rev-vdW-DF2 made the structures and vibrations, from starts that learned potentials proposed, and r²SCAN+rVV10, optB88-vdW and RPBE are single points on those structures. optB88-vdW is close kin to rev-vdW-DF2, so their agreement shows little, and RPBE has no dispersion, so it binds large fragments too weakly. A star marks what is adsorbed. Each fragment is alone in its cell on a clean face, where a film that grows is crowded and rough. Energies are electronic, with no zero-point energy unless they say so. The slab is Al72Ru54, with its lowest 72 atoms held, in a cell of 1.61 nm² by 25 Å, with a dipole correction. Its k-mesh is 2×2 shifted for structures and 3×3 for energies, which are extrapolated from a Gaussian smearing of 0.2 eV. Each energy had a search for lower electronic states. rev-vdW-DF2's also tested for a magnet, and the other methods have spin only where it found one. Wavenumbers are with the slab held still, so by the reduced mass the stretch of a bond to one of its atoms is too low, by up to about half where that atom is much the lighter. Reactants and products are each at their lowest found, and apart, from runs that aren't among those timed here. Free molecules and solids were relaxed in rev-vdW-DF2 too, in cells and meshes of their own, and each method has one cutoff for them and the slab. Atoms count as bonded within 1.22 times the sum of their covalent radii plus 0.1 Å, and hollows of different stacking aren't told apart.", "search": "The learned potential PET-MAD began 18 scans and 40 guesses with the bonds half made, and refined the lowest, which it also tried at 24 other places. Another learned potential climbed from 32 copies of the lowest tops. DFT tried 1 of the lowest paths, and a lower one may exist. Moves between sites and conformers are taken to be faster than the step. One calculator jumped between all these structures, which is the likely cause of any warning on its trajectory's energy.", "known_errors": ["Against 15 barriers of small molecules on Ru, Rh, Ir and NiAl, derived from measurements (three are those of functionals that match molecular beams, one of them RPBE), the mean absolute error was 0.41 eV (46% of the mean size) in rev-vdW-DF2, 0.50 (55%) in r²SCAN+rVV10, 0.35 (39%) in optB88-vdW and 0.16 (18%) in RPBE. On average rev-vdW-DF2 put the 7 from the gas 0.56 eV (77%) too low, the 5 splittings on the surface 0.29 eV (31%) too low and the 3 recombinations 0.28 eV (22%) too high. In rev-vdW-DF2, 29 differences between them of over 0.2 eV (0.87 on average) were 58% off, and 86% had the right sign. So rev-vdW-DF2 missed our pass mark (0.2 eV and 25%, with differences under 50% off and 85% right in sign). RPBE met it. Trends between faces are barely tested. No measured case had a halogen, a precursor or a large ligand, or was on Mo or a silicide.", "In all 26 whole reactions that were checked against tabulated enthalpies (of metal halides, carbonyls and RuO₄), all four methods put the way from the gaseous precursor to the film too far uphill, by a mean 1.6 to 1.9 eV a molecule (47% to 57% of the mean size). Their spread doesn't show this error, and how it's shared among the steps is unknown.", "A random 162 steps were searched again on PET-MAD alone, about three times as hard and from another seed. In rev-vdW-DF2 its top was over 0.1 eV lower (about 14% of a typical barrier) in 24, and that much higher in 11. Only 10 of the lower ones were converged saddles that lead to the products, and those were at most 0.5 eV lower.", "As a test of the program alone, VASP made r²SCAN+rVV10 single points on the same structures for 1099 steps of smaller fragments without spin. Its barriers differed from our DFT code's by a mean 0.004 eV (0.6% of their mean size), and by at most 0.03."], "outcome": "The top is a saddle that was converged on DFT's forces, with a negative curvature along its mode. DFT relaxations from its two sides gave the structures before and after it. Those could stop at 0.05 eV/Å, so either may be a shelf and no true minimum.", "top_above_the_reactants_eV": {"rev-vdW-DF2": 0.26, "r²SCAN+rVV10": 0.31, "optB88-vdW": 0.31, "RPBE": 0.49, "range": "0.23 eV, 67% of their mean size (0.05 eV without RPBE)"}, "top_above_the_free_molecule_eV": {"rev-vdW-DF2": -3.13, "r²SCAN+rVV10": -3.15, "optB88-vdW": -3.3, "RPBE": -0.65, "range": "2.65 eV, 104% of their mean size (0.17 eV without RPBE)", "signs": "agree"}, "reaction_energy_eV": {"rev-vdW-DF2": -0.05, "r²SCAN+rVV10": 0.03, "optB88-vdW": 0.04, "RPBE": -0.08, "range": "0.12 eV, of values near zero (0.09 eV without RPBE)", "signs": "differ"}, "rates": {"about": "By transition-state theory, at kT/h over the highest in free energy of the top and the two sides, with no tunnelling, diffusion or count of equivalent paths. Where two fragments meet, a constant is per site, and is to be multiplied by both coverages. The adsorbate's atoms vibrate harmonically on a rigid slab, with imaginary modes and those under 50 cm⁻¹ raised to that, which understates the entropy of what is loosely bound.", "°C": [200, 300, 400], "forward": {"rev-vdW-DF2_zero_point_change_to_the_top_eV": -0.03, "rev-vdW-DF2_prefactor_over_the_top_at_300_°C_per_s": "8.9e+11", "log10_rate_constant_per_s": {"rev-vdW-DF2": [9.4, 9.9, 10.2], "r²SCAN+rVV10": [9.0, 9.5, 9.9], "optB88-vdW": [8.9, 9.5, 9.8], "RPBE": [7.1, 7.9, 8.5], "range": [2.3, 2.0, 1.7], "range_without_RPBE": [0.5, 0.4, 0.4]}}, "backward": {"rev-vdW-DF2_zero_point_change_to_the_top_eV": -0.02, "rev-vdW-DF2_prefactor_over_the_top_at_300_°C_per_s": "3.3e+12", "log10_rate_constant_per_s": {"rev-vdW-DF2": [9.3, 9.9, 10.3], "r²SCAN+rVV10": [9.7, 10.2, 10.6], "optB88-vdW": [9.7, 10.2, 10.6], "RPBE": [6.7, 7.7, 8.4], "range": [3.0, 2.5, 2.2], "range_without_RPBE": [0.4, 0.3, 0.3]}}, "from_the_gas": {"about": "Of an ideal gas that is trapped at every collision, and then either leaves or takes this step, on 15 sites a nm².", "collisions_per_site_and_s_at_10_Pa": [5500.0, 5000.0, 4600.0], "log10_chance_per_collision": {"rev-vdW-DF2": [0.0, 0.0, 0.0], "r²SCAN+rVV10": [0.0, 0.0, 0.0], "optB88-vdW": [0.0, 0.0, 0.0], "RPBE": [-3.0, -4.2, -5.0], "range": [3.0, 4.2, 5.0], "range_without_RPBE": [0.0, 0.0, 0.0]}}}, "in_rev-vdW-DF2": {"apart": {"Al(N(CH3)2)2(acac)*": "Al to 1 Al; C to 1 Al; O to 1 Al (×2); N to 1 Al", "Al(N(CH3)2)(acac)*": "Al to 4 Al and 1 Ru; C to 1 Al; O to 1 Al (×2); N to 1 Al", "N(CH3)2*": "N to 2 Al"}, "along_the_path": {"before": {"eV_against_the_top_on_the_structures_mesh": -0.21, "parting_Al1–N20_Å": 2.17, "bonded": "Al to 4 Al and 1 Ru; C to 1 Al; O to 1 Al (×2); N to 1 Al (×2)"}, "top": {"eV_against_the_top_on_the_structures_mesh": 0.0, "parting_Al1–N20_Å": 3.4, "bonded": "Al to 4 Al and 1 Ru; C to 1 Al; O to 1 Al (×2); N to 1 Al (×2)"}, "after": {"eV_against_the_top_on_the_structures_mesh": -0.35, "parting_Al1–N20_Å": 4.01, "bonded": "Al to 4 Al and 1 Ru; C to 1 Al; O to 1 Al (×2); N to 2 Al; N to 1 Al"}}, "at_the_top": {"bonds_to_the_slab_Å": {"Al1–Al(s)": [2.52, 2.67, 2.73, 3.03], "Al1–Ru(s)": [2.56], "C6–Al(s)": [2.21], "O7–Al(s)": [1.87], "O15–Al(s)": [1.99], "N20–Al(s)": [1.93], "N29–Al(s)": [2.12]}, "own_bonds_Å": {"C2–C6": 1.52, "Al1–O7": 1.86, "C6–O7": 1.49, "C6–C8": 1.47, "C8–C10": 1.36, "C10–C11": 1.49, "Al1–O15": 1.86, "C10–O15": 1.41, "C16–N20": 1.46, "N20–C21": 1.45, "Al1–N29": 1.96, "C25–N29": 1.48, "N29–C30": 1.48}, "bader_charge_e": -2.04, "bader_charges_e": {"Al1": 2.25, "C2": 0.03, "C6": -0.08, "O7": -1.42, "C8": -0.06, "C10": 0.38, "C11": 0.04, "O15": -1.44, "C16": 0.34, "N20": -1.35, "C21": 0.34, "C25": 0.3, "N29": -1.48, "C30": 0.3}, "work_function_eV": {"clean": 3.39, "with_it": 3.14}, "d_band_centre_of_the_bonded_atoms_when_clean_eV": -1.23, "largest_move_of_a_slab_atom_Å": 0.36, "wavenumbers_cm-1": "84i 89 91 100 113 116 128 148 163 171 180 194 205 216 230 232 238 241 249 261 267 274 284 287 315 340 363 378 395 400 433 464 485 508 521 564 581 689 756 820 858 903 927 929 987 1007 1017 1023 1032 1043 1065 1077 1103 1104 1130 1136 1138 1173 1205 1210 1280 1339 1357 1375 1382 1390 1401 1409 1410 1411 1412 1414 1427 1430 1434 1436 1437 1450 1456 1607 2800 2818 2836 2852 2880 2882 2883 2886 2900 2929 2935 2938 2952 2986 3005 3023 3041 3048 3085", "structure_Å": "Al1 0.00 0.00 1.63; C2 -0.74 -3.81 3.08; H3 -1.53 -4.52 3.38; H4 -0.32 -3.35 4.00; H5 0.06 -4.39 2.60; C6 -1.29 -2.76 2.12; O7 -0.15 -1.85 1.81; C8 -2.40 -2.00 2.71; H9 -3.14 -2.61 3.25; C10 -2.64 -0.67 2.70; C11 -3.77 0.01 3.40; H12 -4.47 -0.72 3.83; H13 -4.34 0.66 2.69; H14 -3.40 0.67 4.20; O15 -1.79 0.24 2.04; C16 -1.57 3.15 2.89; H17 -2.03 4.12 3.18; H18 -2.33 2.58 2.33; H19 -1.36 2.60 3.83; N20 -0.37 3.35 2.08; C21 0.48 4.29 2.78; H22 0.71 3.96 3.81; H23 1.45 4.43 2.27; H24 0.02 5.30 2.86; C25 2.23 1.44 3.05; H26 1.83 1.43 4.08; H27 3.33 1.49 3.11; H28 1.86 2.33 2.53; N29 1.82 0.23 2.31; C30 2.42 -0.94 2.99; H31 2.07 -1.00 4.04; H32 3.52 -0.84 3.00; H33 2.15 -1.87 2.48; Ru(s) 0.11 0.47 -0.88; Al(s) 0.00 2.72 0.30; Al(s) -2.13 0.47 0.10; Al(s) 0.12 -1.87 -0.05; Al(s) 2.31 0.42 0.25; Al(s) -1.93 -3.67 0.21"}}, "notes": ["Whatever has over nine atoms other than H is in a wider cell than the rest. Each energy is taken against its own cell's clean slab.", "No barrier was sought between the gas and its adsorbed state."], "doubts": ["Some of these results are doubtful; see the notes after them."], "notes_on_the_results": {"doubts": ["The top had the program's warning on its electronic state: density in vacuum."]}, "run_times": ["a search for a fragment's poses with the learned potential PET-MAD (159 atoms): 1,456 s on 16 vCPUs (AMD EPYC).", "a search for a step's saddles with the learned potential PET-MAD (159 atoms): 2,107 s on 16 vCPUs (AMD EPYC).", "rev-vdW-DF2 search for a saddle and its ends in our DFT code, with the learned potential PET-MAD choosing the steps (159 atoms): 1,115 s on 16 vCPUs (AMD EPYC).", "rev-vdW-DF2 relaxation of a slab in our DFT code (126 atoms): 84 s on 16 vCPUs (AMD EPYC).", "rev-vdW-DF2 single point on a slab in our DFT code, with a search for lower electronic states, 3 runs (126 to 159 atoms): 44 to 513 s each on 16 vCPUs (AMD EPYC).", "r²SCAN+rVV10 single point on a slab in our DFT code, with a search for lower electronic states, 2 runs (126 to 159 atoms): 210 to 270 s each on 16 vCPUs (AMD EPYC).", "optB88-vdW single point on a slab in our DFT code, with a search for lower electronic states, 2 runs (126 to 159 atoms): 67 to 91 s each on 16 vCPUs (AMD EPYC).", "RPBE single point on a slab in our DFT code, with a search for lower electronic states, 2 runs (126 to 159 atoms): 62 to 106 s each on 16 vCPUs (AMD EPYC, Intel Xeon).", "searches for saddles and their ends with a learned potential, and not DFT (159 atoms): 48 s on one shared H100.", "rev-vdW-DF2 force constants of an adsorbate by finite differences in our DFT code, 6 runs (159 atoms): 711 to 1,388 s each on 16 vCPUs (AMD EPYC)."]}